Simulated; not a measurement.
{"material": "amorphous Hf₀.₉La₀.₁O₁.₉₅ on Si₃Ge", "family": "amorphous insulators on silicon, germanium and other cubic channels", "design": {"channel": "Si3Ge", "host": "Hf", "guest": "La", "share": 0.1, "nitrogen": 0}, "what": "one cell of amorphous Hf₀.₉La₀.₁O₁.₉₅", "formula": "Hf32La4O70", "method": "Quenched from the melt with the learned potential PET-MAD, which also gave the vibrations, and relaxed with its cell in r²SCAN (our DFT code). The gap with vibrations is from one snapshot, so its difference from the gap at rest is noisy. A gap is at Γ. It passes over one filled level for every 20 anions, and up to as many empty ones that are spread over fewer than ten atoms. The optical permittivity is from r²SCAN in VASP.", "check_against_measurements": {"summary": "This method failed its check, against internal photoemission from one group on 12 channels and photoemission from seven groups on silicon. Between channels, a change in the insulator's conduction edge over the channel's valence edge was 0.68 eV off (root mean square), where 0.5 was allowed and predicting no change gives 0.70. A change of insulator was 0.69 eV off for electrons, against 0.64, and 0.87 for holes, against 0.92. Without silica, both were about twice as far off as predicting no change. Against internal photoemission, the conduction edges of insulators other than silica lay 0.5 eV too low on silicon, on average, and 0.5 eV too high on germanium. Barriers for holes were 0.7 eV too high on average, and Al₂O₃'s and HfO₂'s on silicon 0.9 to 2.3 eV too high. Nine of the alloy channels weren't compared, SiGe among them. The channel's gap, which the barrier for electrons subtracts, is unchecked, as are the density, the permittivity and the bonds.", "properties": {}}, "caveats": ["By our own rule, a cell is partly crystallised if its cations' strongest Bragg peak is over half a perfect crystal's. Glassy ones have 0.15 to 0.4 of it, and some lie between.", "The hybrid's gaps of these glasses can miss those of real films by about 2 eV either way. Silica's is 9.9 eV against a measured 8.9 (Afanas'ev and Stesmans, 2000)."], "quench_ps": 13.8, "partly_crystallised": false, "density_g_cm3": 8.578, "optical_permittivity_zz": 4.169, "gap_ev": {"r2scan": 4.377, "hse06": 5.453, "dielectric_dependent_pbe0": 6.115, "dielectric_dependent_pbe0_with_vibrations": 5.936}, "cations": {"Hf": {"anions_around": 6.312, "median_bond_angstrom": 2.097}, "La": {"anions_around": 8.0, "median_bond_angstrom": 2.553}}, "largest_force_left_ev_angstrom": 0.019, "structure_from_learned_potential": {"lattice_angstrom": [[11.27, 0.0, 0.0], [0.0, 11.27, 0.0], [0.0, 0.0, 11.27]], "sites_fractional": [["Hf", 0.7565, 0.3214, 0.8842], ["Hf", 0.7717, 0.9588, 0.8839], ["Hf", 0.4442, 0.813, 0.8589], ["O", 0.6083, 0.9215, 0.5078], ["O", 0.2946, 0.4452, 0.0049], ["La", 0.4977, 0.5176, 0.4142], ["O", 0.1221, 0.0793, 0.266], ["Hf", 0.4625, 0.2267, 0.2935], ["O", 0.4681, 0.7197, 0.3602], ["O", 0.0588, 0.7977, 0.8027], ["O", 0.3186, 0.0989, 0.6615], ["O", 0.8934, 0.5009, 0.4062], ["O", 0.6882, 0.3608, 0.7341], ["La", 0.0112, 0.4196, 0.0658], ["O", 0.1603, 0.3351, 0.2021], ["O", 0.7384, 0.3251, 0.2232], ["O", 0.4993, 0.6877, 0.6982], ["O", 0.588, 0.3083, 0.3968], ["O", 0.4216, 0.1285, 0.4332], ["Hf", 0.6381, 0.8008, 0.6589], ["O", 0.1032, 0.012, 0.5001], ["Hf", 0.9782, 0.0963, 0.374], ["O", 0.8678, 0.0115, 0.4858], ["O", 0.1719, 0.7449, 0.9988], ["O", 0.7759, 0.4921, 0.9531], ["La", 0.1452, 0.4036, 0.4121], ["Hf", 0.8221, 0.5857, 0.572], ["Hf", 0.3283, 0.0728, 0.845], ["O", 0.2873, 0.8873, 0.8372], ["Hf", 0.1184, 0.913, 0.9322], ["Hf", 0.4927, 0.6965, 0.1631], ["O", 0.8995, 0.7144, 0.4743], ["O", 0.8703, 0.0583, 0.2306], ["O", 0.1397, 0.0527, 0.8156], ["O", 0.778, 0.132, 0.8192], ["O", 0.9323, 0.3387, 0.8382], ["Hf", 0.4589, 0.9879, 0.1059], ["O", 0.3744, 0.2631, 0.1281], ["O", 0.3483, 0.661, 0.8627], ["Hf", 0.9952, 0.1662, 0.8659], ["Hf", 0.4109, 0.5374, 0.7376], ["O", 0.5723, 0.1236, 0.1805], ["O", 0.0577, 0.9077, 0.1051], ["O", 0.6412, 0.8148, 0.8601], ["Hf", 0.6817, 0.4823, 0.1194], ["Hf", 0.8835, 0.8903, 0.1377], ["O", 0.1417, 0.2626, 0.7849], ["Hf", 0.7936, 0.3526, 0.3918], ["O", 0.2032, 0.2002, 0.4556], ["O", 0.6242, 0.6446, 0.0393], ["Hf", 0.8515, 0.6482, 0.301], ["O", 0.9698, 0.7351, 0.2048], ["O", 0.0814, 0.3343, 0.5859], ["O", 0.496, 0.4936, 0.1638], ["O", 0.7785, 0.9214, 0.7003], ["Hf", 0.7445, 0.6685, 0.9085], ["Hf", 0.7475, 0.1598, 0.1405], ["O", 0.3228, 0.6513, 0.1814], ["O", 0.5044, 0.4707, 0.8622], ["O", 0.2268, 0.5207, 0.7255], ["O", 0.4313, 0.8138, 0.0417], ["O", 0.3613, 0.3751, 0.3279], ["O", 0.5483, 0.8712, 0.2161], ["Hf", 0.6271, 0.8124, 0.3713], ["O", 0.6024, 0.1372, 0.6287], ["Hf", 0.2865, 0.7466, 0.4484], ["Hf", 0.1707, 0.6624, 0.838], ["O", 0.8523, 0.2284, 0.0186], ["O", 0.4811, 0.006, 0.9299], ["O", 0.8409, 0.7948, 0.982], ["O", 0.7788, 0.2433, 0.53], ["O", 0.8514, 0.5254, 0.1672], ["Hf", 0.149, 0.7341, 0.1731], ["O", 0.348, 0.0645, 0.2329], ["Hf", 0.2074, 0.17, 0.1352], ["Hf", 0.6073, 0.3132, 0.5908], ["O", 0.1266, 0.5544, 0.1961], ["Hf", 0.2558, 0.0367, 0.3911], ["O", 0.3977, 0.2322, 0.8647], ["Hf", 0.1437, 0.1664, 0.6275], ["O", 0.2897, 0.5703, 0.4395], ["O", 0.7588, 0.6677, 0.7269], ["O", 0.7815, 0.824, 0.2777], ["Hf", 0.2961, 0.4671, 0.1747], ["O", 0.0855, 0.2095, 0.0155], ["O", 0.6661, 0.6169, 0.2741], ["Hf", 0.4678, 0.0268, 0.5773], ["O", 0.2023, 0.8306, 0.3181], ["O", 0.4653, 0.4241, 0.6045], ["O", 0.2663, 0.0365, 0.0186], ["O", 0.6679, 0.6995, 0.5105], ["O", 0.968, 0.1252, 0.6771], ["O", 0.7367, 0.9957, 0.0548], ["O", 0.3546, 0.9146, 0.4844], ["Hf", 0.0694, 0.4243, 0.7431], ["O", 0.0667, 0.5339, 0.8993], ["O", 0.6276, 0.3232, 0.0197], ["Hf", 0.7962, 0.0939, 0.6258], ["O", 0.7005, 0.4612, 0.5148], ["O", 0.4979, 0.9146, 0.7118], ["O", 0.9625, 0.5384, 0.6595], ["La", 0.007, 0.8484, 0.6003], ["O", 0.9506, 0.2662, 0.3638], ["O", 0.9446, 0.9924, 0.917], ["Hf", 0.4444, 0.3504, 0.9759], ["O", 0.1793, 0.7533, 0.5824]]}, "structure_after_r2scan": {"lattice_angstrom": [[11.051, 0.021, -0.093], [0.021, 11.222, -0.233], [-0.093, -0.233, 11.537]], "sites_fractional": [["Hf", 0.749, 0.3193, 0.8835], ["Hf", 0.7684, 0.9626, 0.8796], ["Hf", 0.4469, 0.8115, 0.8569], ["O", 0.6128, 0.9211, 0.5156], ["O", 0.2795, 0.446, 0.0293], ["La", 0.5091, 0.5169, 0.4158], ["O", 0.122, 0.0887, 0.2696], ["Hf", 0.4662, 0.2198, 0.2977], ["O", 0.4692, 0.7161, 0.3653], ["O", 0.0622, 0.7975, 0.7948], ["O", 0.3198, 0.0966, 0.6695], ["O", 0.8915, 0.499, 0.4023], ["O", 0.679, 0.3639, 0.7378], ["La", 0.0223, 0.4258, 0.0595], ["O", 0.1588, 0.3418, 0.2132], ["O", 0.748, 0.3287, 0.2253], ["O", 0.5042, 0.6798, 0.707], ["O", 0.5985, 0.3046, 0.3967], ["O", 0.4327, 0.1237, 0.437], ["Hf", 0.6385, 0.7962, 0.6601], ["O", 0.1036, 0.0158, 0.4946], ["Hf", 0.9727, 0.087, 0.3712], ["O", 0.8638, 0.0058, 0.4826], ["O", 0.1692, 0.7482, 0.9934], ["O", 0.7767, 0.4903, 0.9542], ["La", 0.1422, 0.3913, 0.4198], ["Hf", 0.8267, 0.5887, 0.5689], ["Hf", 0.33, 0.0726, 0.8485], ["O", 0.2873, 0.8853, 0.8381], ["Hf", 0.1161, 0.9144, 0.931], ["Hf", 0.4953, 0.7014, 0.1592], ["O", 0.9005, 0.7176, 0.4741], ["O", 0.864, 0.0604, 0.2273], ["O", 0.1428, 0.0541, 0.8259], ["O", 0.7701, 0.1314, 0.8162], ["O", 0.9257, 0.3361, 0.8318], ["Hf", 0.4575, 0.9897, 0.1026], ["O", 0.3775, 0.2542, 0.1319], ["O", 0.349, 0.6589, 0.8623], ["Hf", 0.9952, 0.1672, 0.8656], ["Hf", 0.4131, 0.5303, 0.7426], ["O", 0.576, 0.123, 0.1793], ["O", 0.0501, 0.9112, 0.1001], ["O", 0.6443, 0.8134, 0.8583], ["Hf", 0.6874, 0.4852, 0.1197], ["Hf", 0.8736, 0.8889, 0.1377], ["O", 0.14, 0.2622, 0.7826], ["Hf", 0.7938, 0.3465, 0.3969], ["O", 0.2173, 0.2015, 0.467], ["O", 0.6293, 0.6453, 0.0409], ["Hf", 0.8557, 0.65, 0.3017], ["O", 0.9689, 0.7478, 0.213], ["O", 0.0697, 0.3254, 0.5877], ["O", 0.4917, 0.5004, 0.1633], ["O", 0.7807, 0.9168, 0.7], ["Hf", 0.7457, 0.6652, 0.9063], ["Hf", 0.7479, 0.1667, 0.1327], ["O", 0.3207, 0.6715, 0.1783], ["O", 0.4951, 0.4634, 0.8717], ["O", 0.2267, 0.5135, 0.7257], ["O", 0.4437, 0.8147, 0.036], ["O", 0.3717, 0.3708, 0.3296], ["O", 0.5364, 0.8728, 0.2272], ["Hf", 0.6256, 0.8145, 0.3764], ["O", 0.6011, 0.1379, 0.6325], ["Hf", 0.2857, 0.7467, 0.4242], ["Hf", 0.1687, 0.6601, 0.8376], ["O", 0.8538, 0.2281, 0.0112], ["O", 0.4859, 0.0062, 0.931], ["O", 0.8446, 0.7899, 0.9822], ["O", 0.7805, 0.2404, 0.5368], ["O", 0.8583, 0.5305, 0.1643], ["Hf", 0.1445, 0.7473, 0.1639], ["O", 0.3498, 0.0664, 0.237], ["Hf", 0.2081, 0.1734, 0.1394], ["Hf", 0.6085, 0.3111, 0.5919], ["O", 0.12, 0.5694, 0.1837], ["Hf", 0.2597, 0.0369, 0.3886], ["O", 0.3863, 0.2346, 0.8831], ["Hf", 0.1431, 0.165, 0.6264], ["O", 0.2764, 0.5677, 0.386], ["O", 0.7627, 0.6636, 0.7257], ["O", 0.7739, 0.824, 0.2759], ["Hf", 0.2914, 0.4852, 0.1986], ["O", 0.0917, 0.2129, 0.0146], ["O", 0.6692, 0.6148, 0.2748], ["Hf", 0.4659, 0.0237, 0.5811], ["O", 0.1989, 0.8461, 0.311], ["O", 0.464, 0.4267, 0.5993], ["O", 0.2717, 0.0321, 0.0251], ["O", 0.6655, 0.6962, 0.5097], ["O", 0.969, 0.1114, 0.6798], ["O", 0.7356, 0.996, 0.049], ["O", 0.3551, 0.9127, 0.4798], ["Hf", 0.0621, 0.4208, 0.7419], ["O", 0.0605, 0.5355, 0.8926], ["O", 0.6276, 0.3225, 0.0251], ["Hf", 0.7933, 0.0873, 0.6229], ["O", 0.7047, 0.4583, 0.5218], ["O", 0.4966, 0.9112, 0.7111], ["O", 0.9717, 0.5427, 0.6516], ["La", 0.0154, 0.8516, 0.5981], ["O", 0.9521, 0.2571, 0.3747], ["O", 0.9435, 0.9935, 0.9088], ["Hf", 0.4337, 0.3578, 0.9933], ["O", 0.1835, 0.7467, 0.5577]]}, "run_times": ["r²SCAN and HSE06 on the channel's crystal in our DFT code (8 atoms): 120 s on 16 vCPUs (Intel Xeon).", "melt, quench and vibrations of the glass with PET-MAD, 6 runs (106 atoms): 1,339 to 1,938 s each on 4 vCPUs (AMD EPYC).", "r²SCAN relaxation of the glass in our DFT code, 6 runs (106 atoms): 173 to 441 s each on 16 vCPUs (AMD EPYC, Intel Xeon).", "levels of the glass in our DFT code, once with HSE06 and twice with dielectric-dependent PBE0, 6 runs (106 atoms): 516 to 2,639 s each on 16 vCPUs (AMD EPYC, Intel Xeon).", "melt and quench of the insulator on the channel with PET-MAD, 10 runs (216 atoms): 539 to 1,127 s each on 16 vCPUs (AMD EPYC, Intel Xeon).", "r²SCAN relaxation of the stack in our DFT code, 10 runs (216 atoms): 195 to 488 s each on 16 vCPUs (AMD EPYC, Intel Xeon)."]}